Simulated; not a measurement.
{"formula": "LaYAuGa", "space_group": "F-43m", "property": "orbital make-up of the electronic states", "method": {"name": "r²SCAN, with Löwdin's projections of the states", "program": "our DFT code", "known_error": "In our tests on 61 crystals, our DFT code and VASP agreed within 0.05 eV on a centre and 1 point on a share nine times in ten, but another choice of orbitals often changes a share by 10 to 60% of itself, and typically moves a centre by 0.1 eV, or by 0.3 for an early metal's d and 0.7 for a metal's p."}, "notes": ["Our DFT code projects the states on free atoms' orbitals, made orthogonal by Löwdin's method, and our own script averages over energy, so counts and shares are approximate.", "A shell's centre is the mean energy of the middle 80% of its filled states, over all its element's atoms, and its marks are the means around their 10% and 90% points. Its count includes its share of the bonds, so a formally empty shell has one too.", "Energies are from the Fermi level, and states are counted down to −12 eV, or −17 for La 5d, Y 4d, Ga 4s and Ga 4p. A shell may have gaps between its marks, so its centre is a mean and needn't be a level. Weight in a distant band can pull a mark far out, and the centre too.", "Densities of states are of both spins, and are converged to about 5%, except beside narrow peaks and in dips. Those at the Fermi level are averaged over about 0.1 eV, so beside a steep edge they take in its tail.", "The rest of the states lies in shells that aren't named, such as most elements' outer s, or in no orbital, as between the atoms. Most metals' empty p shells aren't projected on, so their neighbours' counts and shares take in part of that weight.", "The d shells of La and Y are wide enough to take in part of the neighbours' states, so their weight in the filled states and at the Fermi level can be too high.", "The f shell of La is empty in the free atom, so its count is mixed in from other states, and its weight in the filled states and at the Fermi level depends much on the projection.", "These states are calculated without spin–orbit coupling, which would split Au 5d."], "values": {"filled_shells": {"La 5d": {"electrons_per_atom": 2.3, "centre_eV": -2.51, "lower_mark_eV": -5.7, "upper_mark_eV": -0.5}, "La 4f": {"electrons_per_atom": 0.2, "centre_eV": -1.7, "lower_mark_eV": -4.9, "upper_mark_eV": -0.2}, "Y 4d": {"electrons_per_atom": 1.8, "centre_eV": -2.36, "lower_mark_eV": -5.5, "upper_mark_eV": -0.4}, "Au 5d": {"electrons_per_atom": 9.6, "centre_eV": -4.89, "lower_mark_eV": -5.1, "upper_mark_eV": -4.3}, "Ga 4s": {"electrons_per_atom": 1.3, "centre_eV": -6.01, "lower_mark_eV": -6.9, "upper_mark_eV": -3.5}, "Ga 4p": {"electrons_per_atom": 2.4, "centre_eV": -1.51, "lower_mark_eV": -4.3, "upper_mark_eV": -0.4}}, "states_at_the_fermi_level_per_eV_per_atom": 0.5, "mean_states_per_eV_per_atom_in_ranges_from_the_fermi_level": {"−1.5 to 0 eV": 0.63, "−0.3 to 0 eV": 0.4, "0 to 0.3 eV": 1.15, "0 to 1.5 eV": 1.09}, "shares_at_the_fermi_level_percent": {"Y 4d": 35, "La 5d": 30, "Ga 4p": 15, "La 4f": 5, "Au 5d": 4, "Ga 4s": 1, "the rest": 10}, "states_at_the_fermi_level_per_eV_per_atom_of_its_element": {"La 5d": 0.6, "La 4f": 0.094, "Y 4d": 0.69, "Au 5d": 0.082, "Ga 4s": 0.023, "Ga 4p": 0.29}}, "structure": {"cell": {"a": 7.398}, "sites": [["La", "4a", 0, 0, 0], ["Y", "4b", 0.5, 0.5, 0.5], ["Au", "4c", 0.25, 0.25, 0.25], ["Ga", "4d", 0.75, 0.75, 0.75]], "relaxed_in": "r²SCAN", "starting_structure": "a calculated one from the Alexandria database"}, "ground_state": {"method": "r²SCAN", "program": "our DFT code", "energy_above_hull_meV_per_atom": 115, "magnetic_order": "none"}, "notes_on_the_results": {"notes": ["Within 1.5 eV of the Fermi level the density of states, per eV and atom and averaged over about 0.1 eV, is highest (1.97) at the upper end of that range. Within 1.5 eV of the Fermi level it is lowest (0.31) at +0.60 eV."]}, "run_times": {"this_property": ["Our DFT code, r²SCAN single point with density of states (4 atoms, 8×8×8 k-mesh, 15×15×15 k-mesh for the density of states): 27 s on 4 vCPUs (Intel Xeon)."]}}